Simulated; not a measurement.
{"formula": "Ba2Cu2Al", "space_group": "R-3m", "property": "relaxed structure and formation energy", "method": {"name": "r²SCAN+rVV10", "program": "dft", "known_error": "On layered crystals in our tests, it missed measured formation enthalpies by 0.08 eV per atom and volumes by 1.9% on average. Its competing phases and elements may have used any of our builds. Put on one zero, their energies agreed within 0.13 meV per atom in nine of ten, but about one magnetic run in fifty ended in another state."}, "notes": ["A learned potential took the relaxation's first steps, and DFT finished it. No distortion of lower symmetry was looked for, except any that an order of spins or orbitals brings, so the crystal may be unstable against one.", "The hull is built from a list of measured and predicted phases of these elements, in the same method. Most of those were relaxed by a learned potential and then loosely by DFT, which in a few left the potential's cell as it was.", "In our tests the cohesive energies of 22 transition metals missed by 0.4 eV per atom on average, and a compound carries its elements' errors in proportion.", "The states at the Fermi level are averaged over about 0.1 eV.", "The formation energy is relative to bcc Ba, fcc Cu and fcc Al.", "Our list of phases has no other structure of this formula, so none was compared."], "caution": "Some of these results are doubtful; see the notes after them.", "structure": {"cell": {"a": 4.308, "c": 28.463}, "sites": [["Ba", "6c", 0, 0, 0.4284], ["Cu", "6c", 0, 0, 0.3205], ["Al", "3a", 0, 0, 0]], "relaxed_in": "r²SCAN+rVV10", "before_relaxation": {"source": "a calculated one from the Alexandria database", "space_group": "R-3m", "cell": {"a": 4.357, "c": 29.341}, "sites": [["Ba", "6c", 0, 0, 0.4266], ["Cu", "6c", 0, 0, 0.3198], ["Al", "3a", 0, 0, 0]]}}, "values": {"formation_energy_eV_per_atom": -0.164, "energy_above_hull_meV_per_atom": 2, "cohesive_energy_eV_per_atom": 3.46, "band_gap_eV": 0.0, "states_at_fermi_level_per_eV_per_atom": 0.53, "unenhanced_sommerfeld_coefficient_mJ_per_K2_per_mol_of_atoms": 1.25, "density_g_per_cm3": 4.67, "volume_Å3_per_atom": 30.5, "magnetic_order": "ferromagnetic", "kind_of_order_is_decided_in_this_method": false, "net_moment_μB_per_formula_unit": 0.35, "dimensions_of_bonding": 2, "is_polar": false, "nearest_neighbours_Å": {"Cu–Al": 2.51, "Ba–Cu": 3.07}, "neighbours": {"Ba": "4 Cu (1 at 3.07 and 3 at 3.42 Å)", "Cu": "3 Al at 2.51 Å, 3 Cu at 2.59 Å and 4 Ba (1 at 3.07 and 3 at 3.42 Å)", "Al": "6 Cu at 2.51 Å"}, "shortest_distances_of_other_pairs_Å": {"Ba–Al": 3.68}, "lowest_mixture_of_other_formulas": [{"formula": "BaCu2Al", "space_group": "R-3m", "share_of_atoms": 0.8, "formation_energy_eV_per_atom": -0.208, "structure_is_by_analogy": true}, {"formula": "Ba", "share_of_atoms": 0.2}], "energy_above_that_mixture_meV_per_atom": 2}, "notes_on_the_results": {"notes": ["In a separate calculation of its elastic constants at 0 K, a strain lowered the structure's energy, so it came out mechanically unstable. These values are for it undistorted.", "The strongest bonds, judged by their lengths, form layers, and the shortest contact between those is Ba–Ba at 4.08 Å.", "The magnetic order is undecided, since no order with opposed spins was tried. DFT often gives a metal weak moments that the real one lacks, so this one's may not be real.", "The Ba–Ba contact of 4.08 Å isn't counted as a bond, but is at most 5% longer than the bonds in Ba metal, so the crystal's bonding may well be three-dimensional after all."]}, "run_times": {"relaxation_and_ground_state": ["The learned potential PET-MAD, first guess at the structure, which DFT may not use (5 atoms): 14 s on 4 vCPUs (AMD EPYC).", "r²SCAN+rVV10 single point, 5 runs (5 atoms): from 8 s (256 k-points, light settings) to 19 s (64 k-points, spin-polarised) on 4 vCPUs (AMD EPYC), summing to 67 s.", "r²SCAN+rVV10 single point (5 atoms, 722 k-points, spin-polarised): 13 s on 16 vCPUs (AMD EPYC).", "r²SCAN+rVV10 relaxation, 2 runs (5 atoms, 338 k-points): 10 s (5 steps) and 16 s (spin-polarised, 7 steps) on 16 vCPUs (AMD EPYC).", "r²SCAN+rVV10 single point with band energies (5 atoms, 722 k-points, bands at 156 k-points, spin-polarised): 24 s on 16 vCPUs (AMD EPYC).", "Together these used 22 vCPU-minutes."]}}